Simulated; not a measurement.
{"what": "Modifying a surface, as before an etch: O replaced by 2 Br, on bare hexagonal La₂O₃(0001)", "coverage": "1 exchange in the cell, which is 0.8 per nm², or 1/9 for each (1×1) cell of the unreconstructed face", "series": "The coverage changes, through 1, 2, 4 and 7 in the cell.", "method": "Plane-wave PAW DFT in our DFT code, with a smooth cutoff centred on 570 eV, a Γ-centred 2×2 mesh, a dipole correction, and Gaussian smearing of 0.02 eV, extrapolated to zero. Slabs and gases were relaxed in r²SCAN+rVV10. RPBE, rev-vdW-DF2 and HSE06 are single points on the r²SCAN+rVV10 structures and lattice, and of those only rev-vdW-DF2 has dispersion. The cell keeps the untreated lattice, so a modified layer can be strained. Energies have no zero-point, thermal or spin–orbit terms, and none is a barrier. Each slab's energy had a search for lower electronic states, spin-polarised ones included (a lighter one in HSE06). Each gas is the lowest of a few shapes, in each functional's own lowest spin, which needn't be the measured ground state.", "starting_surface": "La₃₆O₅₄, over 120.3 Å². The slab was cut from the bulk crystal, with 2 layers of five planes, of which the lowest is held. Its back is bare and relaxed.", "search": "Basin hopping with short anneals, on the learned potentials PET-MAD-XS and PET-MAD-S (1.6), which have no spin, tried 5,469 structures, with the added atoms on the surface, in its bonds and beneath it. The lowest structures with other added elements were also tried here, first on a learned potential. The surface's own atoms could move, but none was added or lost beyond the exchange, which fixes only the net composition. A structure didn't count if a molecule had come off, if two like added atoms had bonded, if one lay among the held atoms, or if it stood over 6 Å above the starting top. DFT calculated 11 of them and relaxed 7, with PET-MAD-S choosing the optimiser's steps. The lowest in this cell needn't be the real surface's form, nor one that it can reach.", "known_errors": "This surface's values haven't been checked against measurements. On elemental metals, r²SCAN+rVV10 overbound 14 measured adatoms by a mean 12% of their bonds (0.41 eV), and RPBE erred by 5%. Against nine measured enthalpies of reactions among main-group gases, the bare electronic energies were off by a mean 2% (0.16 eV) in r²SCAN+rVV10, 8% in RPBE, 5% in rev-vdW-DF2 and 2% in HSE06. Against four of tungsten's fluorides, which also lack spin–orbit coupling, r²SCAN+rVV10 overbound by a mean 7% (0.9 eV). Removal energies haven't been checked against measurements, and aren't etch rates. They can jump by several eV between coverages, with how well the hole heals. Of about 1,600 whose remaining atoms another calculation also reached, a fifth were over 10% lower with the rest in its lowest known form. RPBE's removal energies can be far below the others'. In one test each on Si, TiN and HfO₂, relaxing the slabs in RPBE at its own volume raised them by 1, 5 and 19% (up to 0.65 eV), which closed under a fifth of that difference. A second search, twice as hard and from another seed, ended over 0.05 eV a cell above or below the first in 3 of 78 plain overlayers, and in 33 of 76 rebuilt layers. Those 33 differed by a median 3% of the mean reaction energy (0.04 eV), and four by over 10%. On the same structures and one k-point, VASP differed from our DFT code by a mean 0.7% in both 173 reaction energies (0.01 eV) and 100 removal energies (0.03 eV).", "lowest_structure_in_r²SCAN+rVV10": "The added atoms lie on the surface, and break none of its back bonds. New bonds among the surface's own atoms: 2 La–O.", "reaction_energies_eV (negative is downhill)": [{"reaction": "O(surface) + 2 HBr(g) → 2 Br(surface) + H₂O(g)", "mean_from_the_starting_surface": {"r²SCAN+rVV10": -2.85, "RPBE": -1.82, "rev-vdW-DF2": -2.42, "HSE06": -2.67}, "methods_on_its_sign": "they agree"}, {"reaction": "O(surface) + Br₂(g) → 2 Br(surface) + 1/2 O₂(g)", "mean_from_the_starting_surface": {"r²SCAN+rVV10": -1.42, "RPBE": -0.41, "rev-vdW-DF2": -0.88, "HSE06": -1.14}, "methods_on_its_sign": "they agree"}], "the_modified_layer": {"about": "All in r²SCAN+rVV10, as means over each group. For the surface's own atoms, two numbers are the values before and after the modification. Bonds are judged by distance. A back bond joins two of the starting surface's atoms, other than H and terminal groups, and counts as broken once it's 25% longer or another atom has gone into it. ICOHP (more negative for a stronger covalent bond, and not a bond energy) and the bond order ICOBI come from our DFT code's own, still provisional projection, and compare only between bonds of the same elements. Bader's charges are left out where their basins are in doubt. Löwdin's depend on the projection, and show only trends.", "added_atoms": [{"atoms": "1 Br, bonded to 3 La", "height_over_those_Å": 2.28, "Bader_charge_e": -0.74, "Löwdin_charge_e": -0.35, "Br–La": {"length_Å": 3.196, "range_Å": [3.08, 3.28], "ICOHP_eV": -1.94, "ICOBI": 0.34}}, {"atoms": "1 Br, bonded to 3 La", "height_over_those_Å": 1.99, "Bader_charge_e": -0.76, "Löwdin_charge_e": -0.31, "Br–La": {"length_Å": 3.135, "ICOHP_eV": -2.2, "ICOBI": 0.36}}], "lowest_and_highest_added_atom_over_the_starting_top_Å": [1.38, 1.7], "mean_distance_to_the_nearest_like_added_atom_Å": {"Br": 4.65}, "the_surface's_atoms": [{"atoms": "4 La, bonded to 1 Br of the added atoms", "rise_Å": 0.02, "Bader_charge_e": [2.09, 2.07], "change_of_Löwdin_charge_e": -0.07, "back_bonds_an_atom": {"before": 6.0, "kept": 5.5, "lost_in_the_exchange": 0.5}, "kept_back_bonds": {"to": "O", "length_Å": [2.551, 2.524], "ICOHP_eV": [-3.12, -3.31], "ICOBI": [0.481, 0.497]}}, {"atoms": "1 La, bonded to 2 Br of the added atoms", "rise_Å": 0.01, "Bader_charge_e": [2.09, 2.06], "change_of_Löwdin_charge_e": -0.1, "back_bonds_an_atom": {"before": 6.0, "kept": 5.0, "lost_in_the_exchange": 1.0}, "kept_back_bonds": {"to": "O", "length_Å": [2.572, 2.528], "ICOHP_eV": [-2.98, -3.25], "ICOBI": [0.461, 0.49]}}], "broken_back_bonds_in_the_cell": 0}, "levels_eV": {"about": "The edges are the highest filled and lowest empty levels on the mesh, from the vacuum over the top face. The whole slab's are often states of its untreated back, so the upper half's take only levels with a third or more of their weight above about the starting slab's middle, and can jump by 1 eV or more as a level crosses that share. They are a thin slab's, which may be surface states, and aren't the bulk's ionisation energy or electron affinity.", "edges": {"r²SCAN+rVV10": {"before": {"whole_slab": [-5.77, -1.34], "upper_half": [-5.77, -1.35]}, "after": {"whole_slab": [-6.44, -2.25], "upper_half": [-6.44, -2.25]}}, "HSE06": {"before": {"whole_slab": [-6.39, -1.05], "upper_half": [-6.39, -1.05]}, "after": {"whole_slab": [-7.07, -1.87], "upper_half": [-7.07, -1.87]}}}, "rise_of_the_vacuum_level_over_the_held_atoms'_potential": {"r²SCAN+rVV10": 0.82, "RPBE": 0.82, "rev-vdW-DF2": 0.76, "HSE06": 0.82}}, "other_structures": {"others_that_r²SCAN+rVV10_relaxed_to_within_0.01_to_0.2_eV_a_cell": 3}, "structure": {"about": "Relaxed in r²SCAN+rVV10, in Cartesian Å, and without its 54 deepest atoms.", "cell": [[11.786, 0.0, 0.0], [-5.893, 10.207, 0.0], [0.0, 0.0, 30.0]], "added": ["Br -1.98 9.87 13.98", "Br 0.02 2.18 13.66"], "others": ["O -1.97 5.69 12.39", "O 3.88 9.02 12.34", "O 5.88 5.69 12.34", "O 7.78 2.24 12.29", "O 1.97 5.68 12.28", "O 3.96 2.40 12.21", "La 5.83 1.14 11.76", "La 7.85 4.53 11.74", "La -0.02 4.64 11.68", "La 3.94 4.58 11.67", "La 2.16 1.09 11.67", "La -1.97 7.85 11.66", "La 9.68 1.05 11.65", "La 5.77 7.88 11.64", "La 2.04 7.87 11.58", "O 0.06 9.00 11.54", "O -4.01 8.99 11.49", "O 1.76 3.27 10.32", "O -1.86 3.35 10.30", "O 3.96 6.83 10.24", "O 11.52 0.23 10.21", "O -0.05 6.50 10.18", "O 3.92 0.27 10.14", "O 7.90 6.46 10.14", "O 5.92 3.44 10.14", "O 8.07 0.11 10.11", "La 0.00 9.12 8.78", "La -3.92 9.10 8.76", "La -0.02 2.25 8.70", "La 5.94 5.63 8.69", "La -1.98 5.64 8.68", "La 3.94 2.26 8.68", "La 7.85 2.26 8.68", "La 3.93 9.14 8.66", "La 1.91 5.65 8.65"]}, "run_times": ["r²SCAN+rVV10 relaxation of the starting surface in our DFT code, with other functionals' single points (90 atoms): 2,592 s on 16 vCPUs (Intel Xeon).", "r²SCAN+rVV10 relaxations of a gas in our DFT code, with other functionals' single points, 4 runs (2 to 3 atoms): 143 to 800 s each on 8 vCPUs (AMD EPYC).", "relaxations with the treatment undone, on the learned potential PET-MAD-S (1.6): 105 s on 16 vCPUs (AMD EPYC 9755).", "HSE06 single points in our DFT code, from r²SCAN+rVV10's states, 2 runs (90 to 91 atoms): 48 s each on one H100.", "basin hopping on the learned potentials PET-MAD-XS and PET-MAD-S (1.6), 2 runs (91 atoms): 892 to 1,071 s each on 16 vCPUs (AMD EPYC).", "r²SCAN+rVV10 relaxations of a coverage's candidates in our DFT code, with other functionals' single points (91 atoms): 4,750 s on 16 vCPUs (Intel Xeon).", "relaxations with a learned potential, and not DFT (91 atoms): 1 s on one shared H100.", "a look for atoms to remove, on the learned potential PET-MAD-S (1.6): 4 s on 16 vCPUs (Intel Xeon)."]}